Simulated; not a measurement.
{"formula": "Ag2HgGeSe4", "space_group": "I-42m", "property": "electric field gradients and quadrupole couplings", "method": {"name": "r²SCAN+rVV10", "program": "dft", "known_error": "These runs use's own PAW data, which differ from the ground state's."}, "notes": ["The gradients are for atoms at rest. Vzz is the tensor's principal value of largest size. A coupling is the size of eQVzz/h, for the isotope's tabulated quadrupole moment Q (Stone, IAEA, INDC(NDS)-0833, 2021).", "Spin–orbit coupling is left out, which can move the gradients at and beside Hg. In our tests it moved some heavy elements' by next to nothing, and Bi's in Bi₂Se₃ by over half.", "We haven't compared a gradient at Hg with measurement, so the known error doesn't cover it.", "The remaining notes are on the crystal's structure and ground state.", "r²SCAN+rVV10 puts Cu's and Ag's filled d levels too high, so such a compound's gap is typically 0.6 to 1.1 eV too narrow, and can close."], "caution": "Some of these results are doubtful; see the notes after them.", "values": {"sites": {"Ag": {"Vzz_1e21_V_per_m2": -3.75, "asymmetry": 0.0}, "Hg": {"Vzz_1e21_V_per_m2": 13.4, "asymmetry": 0.0, "Vzz_axis": "along c", "isotope": "201Hg", "quadrupole_coupling_size_MHz": 125, "highest_NQR_line_MHz": 62.6}, "Ge": {"Vzz_1e21_V_per_m2": -0.25, "asymmetry": 0.0, "isotope": "73Ge", "quadrupole_coupling_size_MHz": 1.18, "highest_NQR_line_MHz": 0.197}, "Se": {"Vzz_1e21_V_per_m2": 28.1, "asymmetry": 0.7}}}, "structure": {"cell": {"a": 5.889, "c": 12.052}, "sites": [["Ag", "4d", 0, 0.5, 0.25], ["Hg", "2a", 0, 0, 0], ["Ge", "2b", 0, 0, 0.5], ["Se", "8i", 0.2273, 0.2273, 0.38]], "relaxed_in": "r²SCAN+rVV10", "starting_structure": "a calculated one, made by putting other elements into a structure from the Materials Project or the Crystallography Open Database and relaxing it with the learned potential PET-OMat"}, "ground_state": {"method": "r²SCAN+rVV10", "program": "dft", "energy_above_hull_meV_per_atom": 23, "magnetic_order": "none"}, "notes_on_the_results": {"notes": ["At Ag, Ge and Se, a coarser mesh of k-points may change the gradient by up to a quarter, or by 0.04 × 10²¹ V/m² where it is small."]}, "run_times": {"this_property": ["r²SCAN+rVV10 single point with electric field gradients (8 atoms, 2,025 k-points): 2.7 min on 4 vCPUs (Intel Xeon).", "r²SCAN+rVV10 single point with electric field gradients on a coarser k-mesh as a check (8 atoms, 972 k-points): 2.0 min on 4 vCPUs (Intel Xeon).", "Together these used 19 vCPU-minutes."]}}